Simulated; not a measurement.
{"formula": "Ni8Rh6Pt", "space_group": "P-1", "property": "magnetic ground state among collinear orders", "method": {"name": "r²SCAN", "program": "dft", "known_error": "On metals of V to Ni other than oxides and halides in our tests, it told rightly whether a magnet has a net moment or is an antiferromagnet in 82 of 96, made strong magnets' net moments 14% too large on average, and gave moments to 13 of 22 that have no magnetic order. Its competing phases and elements may have used any of our builds. Put on one zero, their energies agreed within 0.13 meV per atom in nine of ten, but about one magnetic run in fifty ended in another state."}, "notes": ["The moments are spins alone, and a site's is that within a sphere whose radius is about 0.4 of its atom's shortest bond.", "A label such as Ni1 counts that element's sites, in the structure's order.", "The values with spin–orbit coupling rest on a further run, with no atom moved and the spins started along c. All the others leave it out.", "Moments that are too large can reverse the polarisation's sign, as they do in iron.", "In our tests r²SCAN made most magnetic metals' net moments too large, a few by over half. A weak moment can be several times too large, and even a large one may not be real.", "The magnetic orders were compared without spin–orbit coupling, which is strong on Rh, and can change which is lowest."], "caution": "Some of these results are doubtful; see the notes after them.", "structure": {"cell": {"a": 4.512, "b": 6.866, "c": 6.868, "alpha": 73.58, "beta": 71.15, "gamma": 70.9}, "sites": [["Ni", "2i", 0.0001, 0.6669, 0.6669], ["Ni", "2i", 0.397, 0.0029, 0.2006], ["Ni", "2i", 0.4019, 0.3355, 0.5316], ["Ni", "2i", 0.4023, 0.6686, 0.8611], ["Rh", "2i", 0.2024, 0.6557, 0.2762], ["Rh", "2i", 0.2066, 0.9973, 0.5948], ["Rh", "2i", 0.209, 0.3372, 0.9333], ["Pt", "1a", 0, 0, 0]], "relaxed_in": "r²SCAN", "starting_structure": "a calculated one from the Alexandria database"}, "values": {"magnetic_order": "ferromagnetic", "kind_of_order_is_decided_in_this_method": true, "net_moment_μB_per_formula_unit": 12.94, "magnetisation_T": 0.81, "site_moments_μB": {"Ni1": 1.01, "Ni2": 0.96, "Ni3": 1.01, "Ni4": 0.99, "Rh1": 0.91, "Rh2": 0.83, "Rh3": 0.93, "Pt": 0.4}, "spin_polarisation_at_fermi_level_percent": -51, "with_spin_orbit": {"sizes_of_spin_moments_μB": {"Ni": 0.98, "Rh": 0.87, "Pt": 0.38}, "net_spin_moment_μB_per_formula_unit": 12.72}, "without_it_on_the_same_k_points": {"sizes_of_spin_moments_μB": {"Ni": 0.99, "Rh": 0.89, "Pt": 0.4}, "net_spin_moment_μB_per_formula_unit": 12.92}, "list_of_orders": [{"order": "parallel spins", "energy_meV_per_magnetic_atom": 0}, {"order": "spins opposed in all of the Ni3–Rh1 pairs at 2.50 Å, half of the Ni1–Rh1 pairs at 2.55 Å, none of the Ni3–Ni4 pairs at 2.56 Å, half of the Ni4–Rh3 pairs at 2.57 Å and none of the Ni2–Ni3 pairs at 2.62 Å (0.2 to 0.7 μB on Rh and 0.3 μB on Pt)", "energy_meV_per_magnetic_atom": 43}, {"order": "spins opposed in none of the Ni3–Rh1 pairs at 2.50 Å, none of the Ni1–Rh1 pairs at 2.55 Å, none of the Ni3–Ni4 pairs at 2.56 Å, half of the Ni4–Rh3 pairs at 2.57 Å and none of the Ni2–Ni3 pairs at 2.62 Å (0.8 μB on Ni, 0.2 to 0.6 μB on only 2/3 of the Rh and 0.1 μB on Pt)", "energy_meV_per_magnetic_atom": 44}]}, "ground_state": {"method": "r²SCAN", "program": "dft", "energy_above_hull_meV_per_atom": 29}, "notes_on_the_results": {"notes": ["By their coarse meshes of k-points, the list's energies can be several meV off.", "The polarisation is averaged over about 0.1 eV, and is negative since it favours the minority spin.", "This is the lowest state found from 48 collinear starts. The list's distances and energies, per Ni or Rh atom, are from rougher runs with fewer k-points, on the structure relaxed from parallel spins. With the two compared states relaxed and with the full k-points, the best other state lies 40 meV per Ni or Rh atom higher. The list leaves out further states, from +45 up."]}}